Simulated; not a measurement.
{"formula": "Sc3Pd3Zn2", "space_group": "P6_3/mcm", "property": "Bader charges", "method": {"name": "r²SCAN, with Bader's analysis of the density", "program": "our DFT code", "known_error": "In our tests on over 100 crystals, our DFT code's and VASP's mean charges of an element differed by 0.01 e in the median, and by about 0.3 e at most, in perchlorates, where our DFT code's match a calculation with all the electrons."}, "notes": ["A Bader charge is not an oxidation state: in a salt it's usually smaller, and in an alloy it also counts how the atoms share the space.", "Our own script averages the atoms' charges, and gives any maximum of the density on a bond between two like atoms of a non-metal or metalloid to those atoms.", "Electrons between the atoms, as in an electride, count as an atom's unless the density has a maximum there."], "values": {"mean_charges_e": {"Sc": 1.47, "Pd": -1.54, "Zn": 0.12}, "mean_basin_volumes_Å3": {"Sc": 12.6, "Pd": 24.8, "Zn": 14.0}}, "structure": {"cell": {"a": 7.837, "c": 5.273}, "sites": [["Sc", "6g", 0.2615, 0, 0.25], ["Pd", "6g", 0.6036, 0, 0.25], ["Zn", "4d", "1/3", "2/3", 0]], "relaxed_in": "r²SCAN", "starting_structure": "a calculated one from the Alexandria database"}, "ground_state": {"method": "r²SCAN", "program": "our DFT code", "energy_above_hull_meV_per_atom": 77, "magnetic_order": "none"}, "run_times": {"this_property": ["Our DFT code, r²SCAN single point with Bader charges (16 atoms, 490 k-points): 78 s on 4 vCPUs (Intel Xeon)."]}}